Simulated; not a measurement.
{"formula": "Mg2Pd5Au", "space_group": "Pbam", "property": "electric field gradients and quadrupole couplings", "method": {"name": "r²SCAN", "program": "our DFT code", "known_error": "These runs use's own PAW data, which differ from the ground state's."}, "notes": ["The gradients are for atoms at rest. Vzz is the tensor's principal value of largest size. A coupling is the size of eQVzz/h, for the isotope's tabulated quadrupole moment Q (Stone, IAEA, INDC(NDS)-0833, 2021). A site's number counts its element's sites in the structure's order.", "Spin–orbit coupling is left out, which can move the gradients at and beside Au. In our tests it moved some heavy elements' by next to nothing, and Bi's in Bi₂Se₃ by over half."], "caution": "Some of these results are doubtful; see the notes after them.", "values": {"sites": {"Mg": {"Vzz_1e21_V_per_m2": -0.13, "asymmetry": 0.29, "isotope": "25Mg", "quadrupole_coupling_size_MHz": 0.648, "highest_NQR_line_MHz": 0.191}, "Pd1": {"Vzz_1e21_V_per_m2": -5.14, "asymmetry": 0.25, "isotope": "105Pd", "quadrupole_coupling_size_MHz": 82.0, "highest_NQR_line_MHz": 24.3}, "Pd2": {"Vzz_1e21_V_per_m2": -4.85, "asymmetry": 0.09, "isotope": "105Pd", "quadrupole_coupling_size_MHz": 77.4, "highest_NQR_line_MHz": 23.2}, "Pd3": {"Vzz_1e21_V_per_m2": -4.92, "asymmetry": 0.11, "isotope": "105Pd", "quadrupole_coupling_size_MHz": 78.6, "highest_NQR_line_MHz": 23.5}, "Au": {"Vzz_1e21_V_per_m2": -13.7, "asymmetry": 0.18, "Vzz_axis": "at 44° to its shortest bond (to Pd)", "isotope": "197Au", "quadrupole_coupling_size_MHz": 181, "highest_NQR_line_MHz": 90.9}}}, "structure": {"cell": {"a": 5.586, "b": 11.175, "c": 3.978}, "sites": [["Mg", "4g", 0.24, 0.128, 0], ["Pd", "2b", 0, 0, 0.5], ["Pd", "4g", 0.247, 0.3746, 0], ["Pd", "4h", 0.0082, 0.75, 0.5], ["Au", "2d", 0, 0.5, 0.5]], "relaxed_in": "r²SCAN", "starting_structure": "a calculated one from the Alexandria database"}, "ground_state": {"method": "r²SCAN", "program": "our DFT code", "energy_above_hull_meV_per_atom": 11, "magnetic_order": "none"}, "notes_on_the_results": {"notes": ["By Löwdin's projections in our DFT code, Au's d orbitals hold 9.76 electrons, and dxy + dx²−y² − (dxz + dyz)/2 − dz² is +0.02, with z along the axis of Vzz. These counts move charge from anions to cations, so they compare only between sites with like neighbours, and to about 0.03 electron. A positive imbalance makes Vzz more positive, but uneven p orbitals, which aren't counted, often outweigh it.", "The gradient at Pd1, Pd2 and Pd3 is what is left of large parts that cancel. In our repeats of gradients over 0.3 × 10²¹ V/m² that passed our other checks, our DFT code's and VASP's sizes differed by over a quarter at 3 of 36 sites of Pd.", "The gradient at Au is less sure than the known error says. Those of linear gold(I) were 11 to 38% too small, and those of square-planar gold(III) up to 1.9 mm/s off, most of all where the measured one is near zero.", "At Mg, Pd1, Pd2 and Pd3, a coarser mesh of k-points may change the gradient by up to a quarter, or by 0.04 × 10²¹ V/m² where it is small."]}, "run_times": {"this_property": ["Our DFT code, r²SCAN single point with electric field gradients (16 atoms, 704 k-points): 4.0 min on 4 vCPUs (Intel Xeon).", "Our DFT code, r²SCAN single point with electric field gradients on a coarser k-mesh as a check (16 atoms, 378 k-points): 76 s on 4 vCPUs (Intel Xeon).", "Our DFT code, r²SCAN single point (16 atoms, 378 k-points): 24 s on 16 vCPUs (AMD EPYC).", "Together these used 27 vCPU-minutes."]}}